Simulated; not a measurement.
{"formula": "K2CoCl2F2", "space_group": "C2/m", "property": "relaxed structure and formation energy", "method": {"name": "r²SCAN+U (U = 2.3 eV on Co)", "program": "dft", "known_error": "On oxides and halides with a U in our tests, it missed measured formation enthalpies by 0.03 eV per atom and volumes by 1% on average. Its competing phases and elements may have used any of our builds. Put on one zero, their energies agreed within 0.13 meV per atom in nine of ten, but about one magnetic run in fifty ended in another state."}, "notes": ["A learned potential took the relaxation's first steps, and DFT finished it. No distortion of lower symmetry was looked for, except any that an order of spins or orbitals brings, so the crystal may be unstable against one.", "The hull is built from a list of measured and predicted phases of these elements, in the same method. Most of those were relaxed by a learned potential and then loosely by DFT, which in a few left the potential's cell as it was.", "The energies of the metals with a U, and of O₂, F₂ and Cl₂, each have a shift that is fitted to measured formation enthalpies.", "In our tests on fluorides of Cr and Co, the method favoured the metal's higher valence by about 0.2 eV per metal atom, which bears on the energy above the hull.", "The formation energy is relative to bcc K, Co's fitted energy, Cl₂'s fitted energy and F₂'s fitted energy.", "Our list of phases has no other structure of this formula, so none was compared.", "In our tests on five chlorides and bromides, the gap in r²SCAN with a U was up to 1.5 eV too narrow. We have tested no fluoride, whose gap may be several eV too narrow.", "r²SCAN+U can choose the wrong magnetic order, or give one to a crystal that really has none."], "caution": "Some of these results are doubtful; see the notes after them.", "structure": {"cell": {"a": 12.495, "b": 3.826, "c": 7.046, "beta": 121.01}, "sites": [["K", "4i", 0.1808, 0, 0.7146], ["Co", "2a", 0, 0, 0], ["Cl", "4i", 0.4541, 0, 0.7226], ["F", "4i", 0.1715, 0, 0.0749]], "relaxed_in": "r²SCAN+U (U = 2.3 eV on Co)", "before_relaxation": {"source": "a calculated one from the Alexandria database", "space_group": "C2/m", "cell": {"a": 12.794, "b": 3.833, "c": 7.123, "beta": 120.62}, "sites": [["K", "4i", 0.1818, 0, 0.7154], ["Co", "2a", 0, 0, 0], ["Cl", "4i", 0.4539, 0, 0.7217], ["F", "4i", 0.1692, 0, 0.0753]]}}, "values": {"formation_energy_eV_per_atom": -2.252, "energy_above_hull_meV_per_atom": 40, "band_gap_eV": 3.62, "gap_is_direct": true, "least_direct_gap_eV": 3.62, "density_g_per_cm3": 2.83, "volume_Å3_per_atom": 20.62, "magnetic_order": "ferromagnetic", "kind_of_order_is_decided_in_this_method": false, "net_moment_μB_per_formula_unit": 3.0, "dimensions_of_bonding": 3, "is_polar": false, "nearest_neighbours_Å": {"Co–F": 1.92, "K–F": 2.54, "Co–Cl": 2.58}, "neighbours": {"K": "3 F (2 at 2.54 and 1 at 2.60 Å) and 5 Cl (2 at 3.26, 1 at 3.39 and 2 at 3.44 Å)", "Co": "2 F at 1.92 Å (180° apart) and 4 Cl at 2.58 Å [CoF₂Cl₄ octahedron, angles 84 to 96°]", "Cl": "2 Co at 2.58 Å (96° apart) and 5 K (2 at 3.26, 1 at 3.39 and 2 at 3.44 Å)", "F": "1 Co at 1.92 Å and 3 K (2 at 2.54 and 1 at 2.60 Å)"}, "shortest_distances_of_other_pairs_Å": {"K–Co": 3.72, "K–K": 3.83, "Co–Co": 3.83}, "lowest_mixture_of_other_formulas": [{"formula": "KCoF3", "space_group": "Pm-3m", "share_of_atoms": 0.476, "formation_energy_eV_per_atom": -2.694, "structure_is_from": "the Materials Project"}, {"formula": "K2CoCl4", "space_group": "P2_1/c", "share_of_atoms": 0.333, "formation_energy_eV_per_atom": -1.758, "structure_is_from": "the Materials Project"}, {"formula": "KCl", "space_group": "Fm-3m", "share_of_atoms": 0.191, "formation_energy_eV_per_atom": -2.226, "structure_is_from": "the Materials Project"}], "energy_above_that_mixture_meV_per_atom": 40}, "notes_on_the_results": {"notes": ["Another state ties with parallel spins, which are shown by convention.", "Through its 4 Cl and 2 F, Co shares edges with 2 Co. That count leaves out K.", "The magnetic order is undecided, since the lowest states are too close to rank with confidence.", "Occupations of the d shells' natural orbitals, out of 1 for each spin, with U = 2.3 eV on Co: Co, majority 1.00 × 4, 0.99 and minority 1.00, 0.99, 0.13, 0.08, 0.04.", "The electrons with a U may settle in several states, and this is the lowest that a search found in this cell.", "The band gap is direct, at the zone-boundary point k = (0.5, 0.5, 0). Both edges of the gap belong to the minority spin. Here k is in the reciprocal axes of the conventional cell."]}, "run_times": {"relaxation_and_ground_state": ["The learned potential PET-OMat, first guess at the structure, which DFT may not use (7 atoms): 6 s on 4 vCPUs (AMD EPYC).", "r²SCAN+U single point, 19 runs: from 6 s (7 atoms, 72 k-points, light settings) to 29 s (7 atoms, 288 k-points, spin-polarised) on 4 vCPUs (Intel Xeon), summing to 4.0 min.", "r²SCAN+U single point, 4 runs (spin-polarised): from 8 s (14 atoms, 40 k-points, light settings) to 18 s (14 atoms, 150 k-points) on 16 vCPUs (Intel Xeon), summing to 52 s.", "r²SCAN+U search for the lowest filling of the orbitals, 3 runs (7 atoms, 24 k-points, spin-polarised, light settings): 9 s to 2.0 min each on 4 vCPUs (Intel Xeon), summing to 3.1 min.", "r²SCAN+U relaxation, 3 runs (7 atoms, 72 k-points, spin-polarised): from 11 s (5 steps) to 14 s (7 steps) on 16 vCPUs (Intel Xeon), summing to 39 s.", "r²SCAN+U single point with band energies, 2 runs (7 atoms, 300 k-points, spin-polarised): 12 s (bands at 18 k-points) and 19 s (bands at 114 k-points) on 16 vCPUs (Intel Xeon).", "Together these used 61 vCPU-minutes."]}}